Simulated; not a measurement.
{"material": "amorphous SiO₂/largely crystalline HfO₂ with an oxide layer of 50% In and 50% La, at 10.9×10¹⁴ cations/cm²", "family": "thinner and thicker dipole layers between amorphous silica and largely crystalline hafnia", "design": {"dopant": "In", "codopant": "La", "share": 50, "cations": 12}, "added_cations_1e14_per_cm2": {"In": 5.44, "La": 5.44}, "method": "Learned potentials made this structure. NEP89 quenched the two films, and PET-MAD relaxed them, and then, with every mass set to 25 u, melted the middle of the stack at 5000 K, held it at 3200 K for 4.5 ps, cooled it to 1400 K in 9 ps and then to 100 K, and relaxed it. r²SCAN at 500 eV (PAW, Γ point, dipole correction) then relaxed it for up to 12 steps, towards 0.12 eV/Å. Atoms tagged 0 stayed where the potentials put them, and those tagged 2 moved as one body. The undoped stacks' and crystalline oxides' values were calculated beforehand in the DFT code, with the same PAW files. A threshold shift is the vacuum step of a blank, which is the same stack with a layer of HfO₂, less this stack's. The blank's layer has as many cations as this one. What HSE06 adds to the blank is taken from a blank with eight. No cell was tested for whether bonds still join the silica to the hafnia.", "check_against_measurements": "At this dose the method failed its check. With La, Al and Y, mean shifts from the blank were 0.37 V off, where predicting no shift gives 0.29, though the three came out in the measured order. From the stack with no layer, which wasn't the check's zero, they were 0.20 V off. The measured values were interpolated or scaled from other doses, and the other elements and quantities are unchecked at this one. No measured shift was compared for In. Measured with La alone, in other stacks: −55 mV for each 10¹⁴/cm² (Suarez-Segovia et al., IEEE Electron Device Letters), and −0.35 V from a cap of unknown dose (Sato et al., VLSI Symposium 2008).", "limits": "There is no silicon channel, gate metal or fixed charge, and the layer was put at the interface by hand. The potentials have no explicit long-range electrostatics. PET-MAD's energies favour large dipoles more than r²SCAN's do, so it probably exaggerates differences between layers. The slab's free faces can set its gap. The melt's height is fixed by an assumed volume for each oxide, which the added thickness mostly repeats.", "note": "This is one small glass. Its step scatters from glass to glass by 0.6 to 1.2 V, depending on the layer, so only the mean of many is a prediction. A state's shares are as the DFT code divides it among the atoms, and another division would give other shares.", "zero_of_the_shifts": "The blank only adds HfO₂ to HfO₂, which should shift nothing, yet its vacuum step lies 0.41 ± 0.05 V from that of the stack with no layer, for an unknown cause. So the zero of these shifts is unsure by about that much, and those from the blank were mostly more negative than the measured ones.", "threshold_shift_of_all_cells_V": {"mean": -0.712, "standard_error": 0.066, "cells": 126, "mean_from_the_stack_with_no_layer": -0.309}, "r2SCAN": {"vacuum_step_hafnia_less_silica_eV": -1.119, "slab_gap_eV": 3.138, "highest_filled_state_shares": {"O": 0.94, "Si": 0.01, "Hf": 0.02, "In": 0.02, "La": 0.01}, "lowest_empty_state_shares": {"O": 0.54, "Si": 0.02, "Hf": 0.05, "In": 0.34, "La": 0.05}, "threshold_shift_V": -0.765, "largest_force_left_eV_per_angstrom": 0.105, "dopants": {"In": {"effective_coordination_number": 4.76, "oxygen_bond_angstrom": 2.148, "share_of_its_oxygens_on_Si": 0.36, "share_of_its_oxygens_on_Hf": 0.45}, "La": {"effective_coordination_number": 5.56, "oxygen_bond_angstrom": 2.455, "share_of_its_oxygens_on_Si": 0.48, "share_of_its_oxygens_on_Hf": 0.41}}, "Si_O_Si_bridges": 41, "oxygens_on_one_Si": 14, "O_O_bonds": 0}, "structure_from_the_learned_potentials": {"cell_angstrom": [10.5, 10.5, 31.0], "elements": "O O O Si O O O Si Si Si O O O O Si O O O O O O O O O O Si Si O O O Si Si O Si O O Si O O O Si Si Si O Si O O Si O O O O O O O O Si O Si O O Si Si O Si O Si Si O Si O O O Hf O O Hf O O Hf O O O Hf O O Hf Hf Hf O O Hf Hf O O O Hf Hf O O O O O O O Hf O Hf Hf Hf O O O O O O O Hf O O Hf O O Hf O Hf O O O Hf Hf O Hf O O O O O O O O Hf Hf O In O La O O O O O In O O In La In O O La O O In O O La O O La O In O La", "tags": "100111011010110110000010100110101110001000001010011100100010110000110111221221111112122221112211212222122111121212221111221121111111212112222121111111111111111111111111111111", "positions_angstrom": [[7.12, 0.91, 11.826], [8.244, 7.063, 5.323], [1.873, 1.411, 7.143], [1.788, 3.854, 14.298], [2.67, 9.551, 12.433], [2.34, 6.291, 10.318], [1.326, 9.439, 7.412], [8.789, 7.137, 12.87], [10.041, 2.778, 9.783], [7.905, 9.722, 8.619], [8.522, 8.315, 13.924], [9.821, 8.393, 6.602], [8.661, 7.494, 11.299], [1.963, 3.923, 12.637], [4.308, 3.884, 6.532], [2.352, 1.466, 11.513], [5.794, 2.72, 10.268], [9.495, 9.501, 8.948], [7.973, 9.884, 5.408], [5.726, 4.216, 5.808], [7.394, 2.097, 5.676], [3.8, 10.243, 7.637], [9.11, 0.735, 13.474], [7.485, 3.846, 7.725], [7.468, 6.134, 9.379], [7.238, 3.66, 6.112], [0.405, 1.994, 6.892], [0.995, 3.268, 10.262], [8.122, 3.135, 12.824], [1.698, 5.361, 7.879], [6.084, 6.438, 13.007], [2.68, 9.256, 8.26], [3.509, 3.816, 10.653], [3.078, 0.041, 11.181], [9.416, 1.782, 10.902], [7.784, 0.582, 7.738], [1.443, 4.853, 6.348], [3.001, 4.612, 5.838], [1.0, 1.837, 16.888], [8.394, 4.509, 5.334], [8.338, 4.94, 8.583], [3.43, 1.327, 7.532], [1.965, 6.646, 8.818], [0.536, 7.417, 8.875], [7.299, 7.413, 10.406], [4.382, 4.26, 8.136], [9.171, 4.141, 9.687], [0.031, 8.687, 8.004], [7.431, 8.528, 7.58], [5.106, 2.2, 12.863], [2.539, 9.766, 9.84], [4.939, 5.325, 13.357], [0.649, 3.451, 6.255], [0.347, 5.81, 5.545], [7.111, 9.001, 9.893], [4.195, 2.248, 6.445], [9.213, 5.822, 5.86], [9.158, 5.789, 7.487], [5.664, 1.604, 11.501], [9.852, 1.128, 6.012], [4.348, 9.901, 14.505], [2.22, 3.061, 11.274], [8.248, 0.815, 6.184], [3.086, 7.684, 8.199], [8.273, 8.459, 6.165], [10.147, 2.132, 8.287], [2.832, 9.586, 14.116], [4.465, 3.285, 9.471], [3.798, 1.894, 9.004], [8.53, 1.668, 12.286], [1.769, 0.006, 14.918], [6.076, 7.055, 11.463], [9.242, 1.144, 23.401], [5.319, 9.98, 24.102], [1.073, 1.053, 19.395], [4.045, 2.838, 25.299], [5.518, 6.301, 23.789], [5.472, 9.597, 22.068], [9.588, 7.944, 22.979], [2.232, 4.412, 21.529], [8.959, 6.442, 20.201], [1.922, 6.56, 22.085], [3.63, 0.302, 17.788], [2.938, 7.863, 25.045], [8.285, 10.158, 21.331], [1.15, 4.514, 23.606], [5.412, 2.767, 23.759], [7.872, 1.101, 24.937], [0.481, 6.51, 23.589], [5.697, 2.418, 21.582], [6.849, 10.079, 16.779], [6.508, 0.485, 21.245], [2.698, 4.516, 24.908], [3.499, 9.818, 25.494], [9.14, 4.08, 22.982], [7.033, 7.053, 22.57], [0.08, 2.712, 23.866], [9.668, 0.494, 20.17], [6.118, 8.249, 24.591], [6.967, 6.088, 25.286], [3.904, 4.421, 23.263], [6.433, 4.486, 23.382], [8.327, 7.313, 16.932], [8.832, 9.622, 24.899], [1.244, 8.458, 24.136], [0.364, 6.975, 19.535], [1.303, 2.639, 22.047], [2.225, 1.155, 20.97], [5.355, 3.759, 20.188], [8.093, 7.722, 24.46], [3.272, 2.79, 20.319], [9.241, 2.77, 25.418], [4.268, 7.898, 17.428], [1.567, 2.846, 25.471], [1.669, 6.272, 25.35], [1.222, 0.855, 23.93], [2.373, 7.482, 19.674], [7.005, 6.945, 20.491], [7.076, 8.514, 19.174], [9.982, 9.583, 16.339], [10.33, 9.951, 23.337], [3.972, 7.891, 23.387], [8.715, 4.05, 18.623], [6.98, 1.616, 17.454], [6.256, 0.158, 25.677], [4.032, 6.417, 18.798], [0.571, 4.907, 20.437], [9.061, 2.307, 20.667], [6.118, 0.639, 19.263], [3.353, 8.143, 21.406], [9.002, 4.255, 20.772], [9.441, 4.93, 16.122], [8.004, 4.414, 24.784], [8.71, 0.66, 18.377], [6.535, 1.039, 23.372], [0.588, 10.311, 21.558], [0.671, 6.704, 17.701], [6.766, 2.853, 25.267], [9.397, 6.147, 24.796], [3.922, 1.041, 23.423], [4.123, 6.129, 25.308], [8.492, 9.119, 17.765], [2.798, 1.237, 25.07], [6.054, 5.907, 18.788], [10.047, 3.206, 17.298], [4.68, 0.333, 11.123], [1.948, 6.593, 12.421], [5.795, 3.06, 18.406], [7.033, 4.776, 20.812], [5.599, 1.921, 16.0], [2.413, 8.013, 14.465], [3.631, 5.11, 17.382], [5.254, 9.527, 18.254], [0.383, 3.083, 14.564], [5.74, 7.614, 14.072], [5.267, 3.397, 14.451], [3.992, 6.514, 15.461], [8.519, 3.903, 14.613], [7.66, 5.934, 13.199], [3.859, 5.15, 20.463], [10.335, 7.14, 15.579], [10.124, 8.918, 19.145], [4.932, 7.514, 20.471], [7.572, 5.392, 17.351], [6.654, 4.589, 15.581], [3.19, 9.95, 20.758], [6.598, 9.816, 14.31], [1.821, 5.446, 14.666], [10.258, 6.531, 13.158], [1.54, 9.984, 17.647], [8.54, 2.195, 16.114], [10.401, 0.964, 15.102], [3.154, 3.249, 14.979], [3.546, 2.54, 17.271]]}, "structure_after_r2SCAN": {"cell_angstrom": [10.5, 10.5, 31.0], "elements": "O O O Si O O O Si Si Si O O O O Si O O O O O O O O O O Si Si O O O Si Si O Si O O Si O O O Si Si Si O Si O O Si O O O O O O O O Si O Si O O Si Si O Si O Si Si O Si O O O Hf O O Hf O O Hf O O O Hf O O Hf Hf Hf O O Hf Hf O O O Hf Hf O O O O O O O Hf O Hf Hf Hf O O O O O O O Hf O O Hf O O Hf O Hf O O O Hf Hf O Hf O O O O O O O O Hf Hf O In O La O O O O O In O O In La In O O La O O In O O La O O La O In O La", "tags": "100111011010110110000010100110101110001000001010011100100010110000110111221221111112122221112211212222122111121212221111221121111111212112222121111111111111111111111111111111", "positions_angstrom": [[7.181, 0.966, 11.845], [8.244, 7.063, 5.323], [1.873, 1.411, 7.143], [2.007, 4.059, 14.21], [2.818, 9.578, 12.366], [2.374, 6.25, 10.287], [1.326, 9.439, 7.412], [9.044, 7.246, 12.661], [10.101, 2.823, 9.768], [7.905, 9.722, 8.619], [8.781, 8.437, 13.699], [9.821, 8.393, 6.602], [8.781, 7.541, 11.101], [2.146, 4.041, 12.563], [4.308, 3.884, 6.532], [2.426, 1.517, 11.492], [5.892, 2.698, 10.16], [9.495, 9.501, 8.948], [7.973, 9.884, 5.408], [5.726, 4.216, 5.808], [7.394, 2.097, 5.676], [3.8, 10.243, 7.637], [9.236, 0.885, 13.458], [7.485, 3.846, 7.725], [7.444, 6.127, 9.346], [7.238, 3.66, 6.112], [0.405, 1.994, 6.892], [1.07, 3.293, 10.228], [8.085, 3.207, 12.83], [1.698, 5.361, 7.879], [6.327, 6.515, 12.987], [2.68, 9.256, 8.26], [3.617, 3.835, 10.612], [3.158, 0.104, 11.122], [9.461, 1.864, 10.904], [7.784, 0.582, 7.738], [1.443, 4.853, 6.348], [3.001, 4.612, 5.838], [1.302, 2.13, 16.683], [8.394, 4.509, 5.334], [8.338, 4.94, 8.583], [3.43, 1.327, 7.532], [1.965, 6.646, 8.818], [0.536, 7.417, 8.875], [7.35, 7.44, 10.338], [4.382, 4.26, 8.136], [9.223, 4.181, 9.67], [0.031, 8.687, 8.004], [7.431, 8.528, 7.58], [5.12, 2.346, 12.729], [2.552, 9.798, 9.826], [5.155, 5.424, 13.284], [0.649, 3.451, 6.255], [0.347, 5.81, 5.545], [7.096, 9.034, 9.877], [4.195, 2.248, 6.445], [9.213, 5.822, 5.86], [9.158, 5.789, 7.487], [5.727, 1.645, 11.45], [9.852, 1.128, 6.012], [4.639, 10.062, 14.273], [2.314, 3.12, 11.235], [8.248, 0.815, 6.184], [3.086, 7.684, 8.199], [8.273, 8.459, 6.165], [10.147, 2.132, 8.287], [3.098, 9.748, 14.026], [4.534, 3.267, 9.435], [3.798, 1.894, 9.004], [8.578, 1.768, 12.28], [2.07, 0.252, 14.762], [6.195, 7.124, 11.458], [9.717, 1.654, 23.213], [5.794, 10.491, 23.914], [1.528, 1.466, 19.135], [4.52, 3.348, 25.112], [5.993, 6.811, 23.601], [5.92, 10.072, 21.884], [10.061, 8.458, 22.793], [2.725, 4.951, 21.395], [9.418, 6.941, 20.056], [2.455, 7.04, 21.967], [3.987, 0.565, 17.635], [3.413, 8.374, 24.858], [8.71, 10.696, 21.123], [1.625, 5.024, 23.418], [5.887, 3.278, 23.571], [8.347, 1.611, 24.749], [0.956, 7.02, 23.401], [6.15, 2.916, 21.372], [7.203, 10.362, 16.612], [6.915, 0.971, 21.046], [3.173, 5.027, 24.721], [3.974, 10.329, 25.306], [9.63, 4.582, 22.789], [7.483, 7.544, 22.36], [0.555, 3.222, 23.678], [10.112, 0.936, 19.934], [6.592, 8.76, 24.403], [7.442, 6.599, 25.099], [4.379, 4.931, 23.076], [6.908, 4.997, 23.194], [8.67, 7.644, 16.798], [9.307, 10.132, 24.712], [1.719, 8.969, 23.948], [0.792, 7.423, 19.312], [1.868, 3.154, 21.863], [2.666, 1.668, 20.697], [5.842, 4.223, 19.943], [8.568, 8.233, 24.273], [3.763, 3.211, 19.904], [9.716, 3.281, 25.231], [4.675, 8.188, 17.23], [2.042, 3.357, 25.283], [2.144, 6.782, 25.162], [1.697, 1.365, 23.743], [2.781, 7.963, 19.541], [7.448, 7.342, 20.314], [7.49, 8.911, 19.018], [10.286, 9.881, 16.122], [10.804, 10.461, 23.15], [4.447, 8.401, 23.2], [9.265, 4.608, 18.455], [7.296, 1.927, 17.25], [6.731, 0.668, 25.489], [4.406, 6.832, 18.692], [1.074, 5.448, 20.272], [9.665, 2.802, 20.423], [6.445, 1.022, 19.078], [3.832, 8.674, 21.242], [9.512, 4.736, 20.571], [9.718, 5.262, 15.886], [8.479, 4.925, 24.596], [9.051, 1.034, 18.193], [7.01, 1.55, 23.185], [1.026, 10.841, 21.362], [1.149, 7.26, 17.461], [7.241, 3.364, 25.079], [9.872, 6.657, 24.609], [4.397, 1.552, 23.235], [4.598, 6.639, 25.12], [8.874, 9.472, 17.599], [3.272, 1.747, 24.882], [6.422, 6.258, 18.656], [10.371, 3.532, 17.092], [4.76, 0.379, 11.038], [2.293, 6.792, 12.366], [6.366, 3.491, 18.198], [7.536, 5.205, 20.626], [5.829, 2.165, 15.886], [2.673, 8.217, 14.508], [3.928, 5.409, 17.417], [5.635, 9.836, 18.123], [0.575, 3.313, 14.43], [6.031, 7.676, 14.07], [5.513, 3.516, 14.308], [4.252, 6.61, 15.414], [8.722, 4.2, 14.452], [7.929, 6.038, 13.066], [4.372, 5.598, 20.384], [10.624, 7.444, 15.361], [10.548, 9.362, 18.954], [5.36, 8.012, 20.259], [7.882, 5.703, 17.162], [6.866, 4.87, 15.443], [3.646, 10.471, 20.605], [6.894, 9.902, 14.223], [2.029, 5.661, 14.539], [10.544, 6.716, 12.909], [1.93, 10.229, 17.419], [8.812, 2.555, 15.976], [10.679, 1.219, 14.961], [3.379, 3.543, 14.947], [3.819, 2.837, 17.268]]}, "run_times": ["melt and quench of 2 cells with the learned potential PET-MAD, 64 runs (174 atoms): 2,218 to 4,965 s each on 4 vCPUs (AMD EPYC, Intel Xeon).", "r²SCAN relaxation, 128 runs (174 atoms): 149 to 1,180 s each on 16 vCPUs (AMD EPYC, Intel Xeon).", "HSE06 single point, 4 runs (174 atoms): 470 to 795 s each on 16 vCPUs (AMD EPYC, Intel Xeon)."]}